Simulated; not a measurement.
{"material": "amorphous SiO₂/largely crystalline HfO₂ with an oxide layer of 75% Al and 25% Nb", "family": "dipole layers between amorphous silica and largely crystalline hafnia", "design": {"dopant": "Nb", "codopant": "Al", "share": 75}, "added_cations_1e14_per_cm2": {"Al": 5.44, "Nb": 1.81}, "method": "Learned potentials made this structure. NEP89 quenched the two films, and PET-MAD relaxed them, and then, with every mass set to 25 u, melted the middle of the stack at 5000 K, held it at 3200 K for 4.5 ps, cooled it to 1400 K in 9 ps and then to 100 K, and relaxed it. r²SCAN at 500 eV (PAW, Γ point, dipole correction) then relaxed it for up to 12 steps, towards 0.12 eV/Å. Atoms tagged 0 stayed where the potentials put them, and those tagged 2 moved as one body. The undoped stacks' and crystalline oxides' values were calculated beforehand in the DFT code, with the same PAW files. A threshold shift is the vacuum step of a blank, which is the same stack with a layer of HfO₂, less this stack's.", "check_against_measurements": "This method missed its check: for six elements, differences between mean shifts were 0.32 V off, where 0.25 was allowed and predicting no change gives 0.44. That supports a large change's direction, and not its size. The other quantities are unchecked. Measured with Al alone, in other stacks: +40 mV for each 10¹⁴/cm² (Suarez-Segovia et al., IEEE Electron Device Letters), and +0.12 V for 0.56 nm of its oxide (Zheng et al., IEEE Transactions on Electron Devices, 2022). No measured shift was compared for Nb.", "limits": "There is no silicon channel, gate metal or fixed charge, and the layer was put at the interface by hand. The potentials have no explicit long-range electrostatics. PET-MAD's energies favour large dipoles more than r²SCAN's do, so it probably exaggerates differences between layers. The slab's free faces can set its gap. The melt's height is fixed by an assumed volume for each oxide, which the added thickness mostly repeats.", "note": "This is one small glass. Its step scatters from glass to glass by 0.6 to 1.2 V, depending on the layer, so only the mean of many is a prediction. A state's shares are as the DFT code divides it among the atoms, and another division would give other shares.", "zero_of_the_shifts": "The blank only adds HfO₂ to HfO₂, which should shift nothing, yet its vacuum step lies 0.26 ± 0.05 V from that of the stack with no layer, for an unknown cause. So the zero of these shifts is unsure by about that much, and those from the blank were mostly more negative than the measured ones.", "threshold_shift_of_all_cells_V": {"mean": 0.291, "standard_error": 0.074, "cells": 128, "mean_from_the_stack_with_no_layer": 0.556}, "r2SCAN": {"vacuum_step_hafnia_less_silica_eV": -1.26, "slab_gap_eV": 3.779, "highest_filled_state_shares": {"Si": 0.0, "O": 0.96, "Hf": 0.03, "Al": 0.0, "Nb": 0.01}, "lowest_empty_state_shares": {"Si": 0.01, "O": 0.31, "Hf": 0.06, "Al": 0.01, "Nb": 0.61}, "threshold_shift_V": -0.28, "largest_force_left_eV_per_angstrom": 0.064, "dopants": {"Al": {"effective_coordination_number": 4.08, "oxygen_bond_angstrom": 1.787, "share_of_its_oxygens_on_Si": 0.43, "share_of_its_oxygens_on_Hf": 0.52}, "Nb": {"effective_coordination_number": 5.17, "oxygen_bond_angstrom": 1.94, "share_of_its_oxygens_on_Si": 0.18, "share_of_its_oxygens_on_Hf": 0.73}}, "Si_O_Si_bridges": 41, "oxygens_on_one_Si": 14, "O_O_bonds": 0}, "structure_from_the_learned_potentials": {"cell_angstrom": [10.5, 10.5, 29.0], "elements": "Si O Si O O O O Si Si Si O Si Si O O O O O Si O O O Si Si O O Si O O Si Si O Si O O O O O Si O O Si O O O O O Si Si O O O O Si Si O O O O O O Si Si O O O O Si O Si O O O Hf Hf O Hf Hf O Hf Hf O O O O O O O O O Hf Hf Hf O O O O O O O Hf Hf Hf Hf O O O O Hf O O O Hf O O Hf O O O O O Hf O O O O O Hf O O O O Hf O Hf Hf Hf Hf O O O O O Hf Al O O O O Nb Al O O O O O O Al O O Nb O O Al Al Al", "tags": "1111100100001101100111010101011000010011100001010010110000011100101110112221112112112111112221111212111212121111121222121121221211121111121112211111111111111111111111", "positions_angstrom": [[6.905, 5.246, 9.564], [10.464, 6.765, 12.936], [1.627, 4.274, 10.697], [3.383, 1.544, 12.37], [7.033, 0.752, 9.446], [4.228, 0.771, 6.043], [3.615, 0.023, 8.398], [9.722, 5.802, 9.848], [8.544, 1.323, 6.159], [1.654, 8.799, 6.664], [7.317, 7.693, 6.141], [6.32, 3.353, 6.196], [3.908, 5.044, 18.09], [6.64, 3.399, 10.042], [10.498, 6.438, 8.585], [3.968, 8.666, 19.401], [8.531, 4.768, 9.508], [3.289, 8.769, 6.494], [4.272, 9.977, 7.013], [5.134, 7.69, 11.944], [0.244, 2.004, 16.725], [7.865, 7.458, 12.907], [1.027, 1.058, 5.875], [6.077, 2.041, 9.212], [3.034, 5.487, 8.06], [4.677, 1.795, 10.006], [7.544, 6.204, 6.783], [9.086, 7.086, 10.608], [8.376, 9.32, 8.024], [3.584, 0.898, 10.886], [6.622, 3.793, 11.663], [3.107, 3.1, 7.17], [0.102, 6.146, 7.005], [7.594, 2.522, 5.611], [7.888, 10.376, 5.744], [7.697, 2.941, 12.435], [9.104, 5.886, 6.476], [1.35, 9.315, 8.205], [2.554, 2.672, 13.25], [9.456, 0.114, 10.244], [0.256, 5.11, 10.855], [2.081, 4.222, 7.705], [1.308, 1.248, 7.48], [0.946, 4.78, 6.697], [2.177, 1.953, 5.097], [1.676, 3.373, 12.045], [8.712, 1.345, 7.804], [3.841, 8.304, 11.225], [7.343, 9.203, 6.744], [6.665, 4.953, 6.203], [1.227, 9.55, 14.392], [1.139, 9.95, 5.616], [4.134, 9.896, 11.025], [3.759, 5.932, 9.463], [8.544, 0.18, 8.928], [5.803, 9.532, 7.135], [6.145, 2.661, 7.674], [0.892, 7.412, 6.355], [7.179, 6.339, 8.362], [7.896, 10.267, 12.473], [1.52, 3.666, 9.16], [9.383, 10.436, 11.888], [2.012, 0.276, 8.592], [4.918, 3.121, 5.359], [2.946, 5.213, 10.681], [10.025, 1.533, 5.515], [2.098, 0.856, 10.107], [9.249, 7.518, 12.134], [5.262, 5.346, 9.427], [3.613, 2.255, 5.87], [3.725, 7.53, 9.759], [10.097, 8.944, 12.16], [2.098, 9.622, 22.054], [9.104, 7.95, 23.185], [0.365, 5.514, 21.576], [9.236, 1.8, 19.058], [9.151, 2.677, 20.993], [0.424, 0.587, 18.672], [9.113, 4.524, 22.082], [6.02, 1.738, 16.46], [7.605, 0.632, 18.911], [7.354, 6.705, 23.313], [0.474, 5.16, 16.437], [7.406, 1.237, 20.872], [5.602, 1.558, 22.759], [1.549, 10.359, 17.006], [5.564, 6.012, 14.144], [3.494, 5.973, 19.426], [5.285, 4.282, 18.411], [5.905, 1.685, 18.83], [3.845, 0.223, 22.592], [7.346, 0.222, 22.603], [5.601, 7.959, 23.178], [7.446, 9.21, 19.833], [3.835, 3.64, 20.542], [1.988, 1.864, 18.847], [9.236, 9.877, 18.157], [3.856, 9.145, 23.895], [6.566, 0.868, 14.572], [9.104, 1.554, 22.775], [8.174, 8.758, 16.668], [0.046, 0.758, 14.746], [5.844, 8.037, 19.54], [3.865, 5.517, 21.575], [0.377, 6.416, 19.66], [2.103, 1.558, 22.757], [7.127, 6.321, 19.636], [2.093, 7.051, 21.378], [7.224, 4.77, 18.254], [3.873, 1.172, 20.823], [6.154, 3.274, 14.938], [7.03, 0.078, 17.046], [2.155, 2.569, 20.931], [5.615, 4.531, 22.072], [0.692, 9.168, 19.654], [0.344, 0.22, 22.602], [5.595, 7.05, 21.372], [3.854, 6.703, 23.316], [4.099, 1.513, 16.46], [0.35, 9.14, 23.903], [1.504, 7.406, 17.57], [2.155, 8.63, 16.036], [7.344, 9.143, 23.903], [9.207, 4.665, 14.667], [2.114, 4.528, 22.073], [0.355, 6.699, 23.322], [7.427, 3.742, 20.293], [7.369, 5.515, 21.574], [0.388, 3.636, 20.558], [8.953, 2.118, 14.884], [1.699, 1.993, 14.509], [5.603, 9.623, 22.043], [9.422, 3.508, 16.365], [6.762, 8.503, 15.071], [2.367, 2.245, 16.864], [9.389, 8.265, 19.701], [5.497, 2.495, 20.768], [2.1, 7.954, 23.183], [7.583, 3.015, 17.134], [2.784, 4.045, 17.525], [0.393, 1.058, 20.771], [9.107, 7.047, 21.377], [9.098, 9.618, 22.057], [2.225, 7.765, 19.439], [1.241, 8.186, 13.205], [8.956, 9.921, 15.14], [4.074, 8.439, 15.78], [6.933, 5.438, 11.338], [6.854, 5.881, 16.615], [10.365, 6.108, 14.865], [5.001, 4.27, 14.045], [4.204, 6.123, 16.9], [9.364, 7.392, 15.553], [10.272, 0.923, 12.77], [3.362, 3.746, 14.158], [9.158, 7.372, 17.985], [2.47, 8.142, 12.038], [6.314, 6.696, 12.628], [9.269, 4.712, 18.09], [1.627, 7.121, 14.696], [5.534, 7.133, 15.936], [6.288, 8.097, 17.582], [5.223, 3.871, 12.36], [7.435, 9.896, 14.132], [10.474, 6.083, 17.934], [7.425, 2.345, 14.036]]}, "structure_after_r2SCAN": {"cell_angstrom": [10.5, 10.5, 29.0], "elements": "Si O Si O O O O Si Si Si O Si Si O O O O O Si O O O Si Si O O Si O O Si Si O Si O O O O O Si O O Si O O O O O Si Si O O O O Si Si O O O O O O Si Si O O O O Si O Si O O O Hf Hf O Hf Hf O Hf Hf O O O O O O O O O Hf Hf Hf O O O O O O O Hf Hf Hf Hf O O O O Hf O O O Hf O O Hf O O O O O Hf O O O O O Hf O O O O Hf O Hf Hf Hf Hf O O O O O Hf Al O O O O Nb Al O O O O O O Al O O Nb O O Al Al Al", "tags": "1111100100001101100111010101011000010011100001010010110000011100101110112221112112112111112221111212111212121111121222121121221211121111121112211111111111111111111111", "positions_angstrom": [[6.928, 5.197, 9.52], [10.569, 6.726, 12.8], [1.663, 4.265, 10.682], [3.46, 1.499, 12.328], [7.039, 0.728, 9.452], [4.228, 0.771, 6.043], [3.615, 0.023, 8.398], [9.731, 5.74, 9.811], [8.544, 1.323, 6.159], [1.654, 8.799, 6.664], [7.317, 7.693, 6.141], [6.32, 3.353, 6.196], [4.08, 4.934, 17.914], [6.708, 3.354, 10.01], [10.498, 6.438, 8.585], [4.142, 8.55, 19.242], [8.553, 4.716, 9.416], [3.289, 8.769, 6.494], [4.272, 9.977, 7.013], [5.255, 7.699, 11.874], [0.386, 1.886, 16.614], [7.968, 7.43, 12.842], [1.027, 1.058, 5.875], [6.097, 2.025, 9.192], [3.034, 5.487, 8.06], [4.685, 1.809, 9.958], [7.544, 6.204, 6.783], [9.079, 7.021, 10.552], [8.376, 9.32, 8.024], [3.635, 0.873, 10.833], [6.716, 3.743, 11.619], [3.107, 3.1, 7.17], [0.102, 6.146, 7.005], [7.594, 2.522, 5.611], [7.888, 10.376, 5.744], [7.83, 2.93, 12.374], [9.104, 5.886, 6.476], [1.35, 9.315, 8.205], [2.66, 2.636, 13.197], [9.535, 0.137, 10.176], [0.25, 5.033, 10.824], [2.081, 4.222, 7.705], [1.308, 1.248, 7.48], [0.946, 4.78, 6.697], [2.177, 1.953, 5.097], [1.765, 3.372, 12.033], [8.712, 1.345, 7.804], [3.966, 8.297, 11.134], [7.343, 9.203, 6.744], [6.665, 4.953, 6.203], [1.338, 9.46, 14.248], [1.139, 9.95, 5.616], [4.238, 9.89, 10.947], [3.81, 5.903, 9.432], [8.544, 0.18, 8.928], [5.803, 9.532, 7.135], [6.145, 2.661, 7.674], [0.892, 7.412, 6.355], [7.179, 6.339, 8.362], [8.01, 10.223, 12.369], [1.554, 3.643, 9.157], [9.499, 10.401, 11.803], [2.012, 0.276, 8.592], [4.918, 3.121, 5.359], [2.96, 5.239, 10.662], [10.025, 1.533, 5.515], [2.122, 0.833, 10.114], [9.335, 7.491, 12.047], [5.281, 5.241, 9.379], [3.613, 2.255, 5.87], [3.866, 7.505, 9.682], [10.202, 8.899, 12.025], [2.287, 9.498, 21.871], [9.293, 7.826, 23.001], [0.554, 5.39, 21.393], [9.416, 1.696, 18.897], [9.34, 2.56, 20.819], [0.598, 0.485, 18.497], [9.302, 4.4, 21.898], [6.158, 1.65, 16.366], [7.791, 0.525, 18.747], [7.544, 6.581, 23.129], [0.657, 5.059, 16.282], [7.586, 1.125, 20.7], [5.791, 1.434, 22.576], [1.698, 10.258, 16.824], [5.685, 5.938, 14.015], [3.688, 5.861, 19.252], [5.459, 4.164, 18.204], [6.088, 1.584, 18.659], [4.034, 0.099, 22.408], [7.535, 0.098, 22.42], [5.79, 7.835, 22.995], [7.622, 9.097, 19.677], [4.026, 3.521, 20.363], [2.165, 1.747, 18.676], [9.403, 9.773, 17.991], [4.046, 9.021, 23.711], [6.699, 0.809, 14.462], [9.294, 1.43, 22.591], [8.333, 8.652, 16.519], [0.176, 0.654, 14.651], [6.025, 7.928, 19.378], [4.054, 5.393, 21.391], [0.57, 6.297, 19.481], [2.293, 1.434, 22.573], [7.308, 6.213, 19.46], [2.282, 6.927, 21.194], [7.397, 4.673, 18.075], [4.067, 1.05, 20.643], [6.288, 3.216, 14.861], [7.188, -0.024, 16.898], [2.348, 2.446, 20.742], [5.804, 4.407, 21.888], [0.872, 9.05, 19.482], [0.533, 0.096, 22.418], [5.784, 6.926, 21.189], [4.043, 6.579, 23.132], [4.241, 1.42, 16.319], [0.539, 9.016, 23.72], [1.672, 7.309, 17.394], [2.304, 8.531, 15.866], [7.533, 9.019, 23.72], [9.402, 4.554, 14.508], [2.303, 4.404, 21.89], [0.544, 6.575, 23.138], [7.607, 3.629, 20.119], [7.559, 5.391, 21.391], [0.575, 3.52, 20.379], [9.093, 2.022, 14.769], [1.814, 1.938, 14.447], [5.792, 9.499, 21.859], [9.601, 3.409, 16.223], [6.887, 8.433, 14.941], [2.519, 2.168, 16.682], [9.562, 8.158, 19.537], [5.689, 2.383, 20.608], [2.29, 7.83, 23.0], [7.77, 2.918, 16.992], [2.933, 3.95, 17.383], [0.578, 0.941, 20.598], [9.296, 6.923, 21.193], [9.287, 9.494, 21.874], [2.403, 7.656, 19.266], [1.343, 8.114, 13.059], [9.086, 9.824, 14.996], [4.221, 8.348, 15.649], [6.975, 5.395, 11.28], [7.024, 5.804, 16.453], [10.54, 6.004, 14.707], [5.12, 4.197, 13.982], [4.361, 6.008, 16.719], [9.543, 7.298, 15.402], [10.408, 0.862, 12.685], [3.476, 3.689, 14.127], [9.329, 7.27, 17.829], [2.582, 8.121, 11.911], [6.419, 6.681, 12.538], [9.44, 4.626, 17.933], [1.786, 7.024, 14.522], [5.686, 7.048, 15.794], [6.444, 8.005, 17.431], [5.312, 3.756, 12.308], [7.544, 9.834, 14.017], [10.648, 5.986, 17.763], [7.556, 2.288, 13.954]]}, "run_times": ["melt and quench of 2 cells with the learned potential PET-MAD, 64 runs (166 atoms): 2,433 to 7,485 s each on 4 vCPUs (AMD EPYC, Intel Xeon).", "r²SCAN relaxation, 128 runs (166 atoms): 93 to 1,123 s each on 16 vCPUs (AMD EPYC, Intel Xeon).", "HSE06 single point, 4 runs (166 atoms): 483 to 681 s each on 16 vCPUs (AMD EPYC)."]}